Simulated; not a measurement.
{"formula": "K2LiMnBr5", "space_group": "Cmc2_1", "property": "relaxed structure and formation energy", "method": {"name": "r²SCAN+U+rVV10 (U = 1.7 eV on Mn)", "program": "dft", "known_error": "On oxides and halides with a U in our tests, it missed measured formation enthalpies by 0.03 eV per atom and volumes by 2% on average. Its competing phases and elements may have used any of our builds. Put on one zero, their energies agreed within 0.13 meV per atom in nine of ten, but about one magnetic run in fifty ended in another state."}, "notes": ["A learned potential took the relaxation's first steps, and DFT finished it. No distortion of lower symmetry was looked for, except any that an order of spins or orbitals brings, so the crystal may be unstable against one.", "The hull is built from a list of measured and predicted phases of these elements, in the same method. Most of those were relaxed by a learned potential and then loosely by DFT, which in a few left the potential's cell as it was.", "The energies of the metals with a U, and of O₂, F₂ and Cl₂, each have a shift that is fitted to measured formation enthalpies.", "A label such as K1 counts that element's sites, in the structure's order.", "The formation energy is relative to bcc K, bcc Li, Mn's fitted energy and solid Br₂.", "Our list of phases has no other structure of this formula, so none was compared.", "Its gap is called direct or indirect in the zone of the magnetic cell, which is twice as large as the crystal's primitive cell and folds its bands.", "In our tests on five chlorides and bromides, the gap in r²SCAN with a U was up to 1.5 eV too narrow.", "r²SCAN+U+rVV10 can choose the wrong magnetic order, or give one to a crystal that really has none."], "structure": {"cell": {"a": 4.201, "b": 18.887, "c": 13.205}, "sites": [["K", "4a", 0, 0.124, 0], ["K", "4a", 0, 0.1347, 0.3696], ["Li", "4a", 0, 0.2269, 0.6471], ["Mn", "4a", 0, 0.4347, 0.2423], ["Br", "4a", 0, 0.0408, 0.6395], ["Br", "4a", 0, 0.297, 0.0337], ["Br", "4a", 0, 0.3111, 0.3131], ["Br", "4a", 0, 0.3564, 0.6821], ["Br", "4a", 0, 0.4998, 0.9067]], "relaxed_in": "r²SCAN+U+rVV10 (U = 1.7 eV on Mn)", "before_relaxation": {"source": "a calculated one from the Alexandria database", "space_group": "Cmc2_1", "cell": {"a": 4.256, "b": 19.786, "c": 13.607}, "sites": [["K", "4a", 0, 0.1269, 0], ["K", "4a", 0, 0.1359, 0.3627], ["Li", "4a", 0, 0.2233, 0.6367], ["Mn", "4a", 0, 0.4352, 0.2492], ["Br", "4a", 0, 0.0406, 0.6512], ["Br", "4a", 0, 0.2979, 0.0286], ["Br", "4a", 0, 0.3166, 0.3091], ["Br", "4a", 0, 0.3473, 0.6785], ["Br", "4a", 0, 0.4996, 0.905]]}}, "values": {"formation_energy_eV_per_atom": -1.663, "energy_above_hull_meV_per_atom": 36, "band_gap_eV": 4.21, "gap_is_direct": true, "least_direct_gap_eV": 4.21, "density_g_per_cm3": 3.42, "volume_Å3_per_atom": 29.1, "magnetic_order": "antiferromagnetic", "kind_of_order_is_decided_in_this_method": true, "net_moment_μB_per_formula_unit": 0.0, "dimensions_of_bonding": 3, "is_polar": true, "nearest_neighbours_Å": {"Li–Br": 2.49, "Mn–Br": 2.5, "K–Br": 3.21}, "neighbours": {"K1": "8 Br at 3.21 to 3.62 Å", "K2": "8 Br (7 at 3.25 to 3.41 and 1 at 3.98 Å) [1 more Br at 4.50 Å]", "Li": "5 Br (1 at 2.49, 2 at 2.62 and 2 at 3.12 Å) [LiBr₅ square pyramid; 1 more Br at 3.52 Å]", "Mn": "4 Br (1 at 2.50, 1 at 2.51 and 2 at 2.54 Å) [MnBr₄ tetrahedron, angles 98 to 112°]", "Br1": "2 Mn at 2.54 Å (111° apart) and 2 K at 3.62 and 3.98 Å", "Br2": "2 Li at 2.62 Å (107° apart) and 3 K (2 at 3.28 and 1 at 3.30 Å)", "Br3": "1 Mn at 2.51 Å, 2 Li at 3.12 Å and 3 K (1 at 3.41 and 2 at 3.46 Å)", "Br4": "1 Li at 2.49 Å and 4 K (2 at 3.21 and 2 at 3.25 Å)", "Br5": "1 Mn at 2.50 Å and 4 K (2 at 3.33 and 2 at 3.38 Å)"}, "shortest_distances_of_other_pairs_Å": {"Li–Mn": 3.91}, "lowest_mixture_of_other_formulas": [{"formula": "K4MnBr6", "space_group": "R-3c", "share_of_atoms": 0.407, "formation_energy_eV_per_atom": -1.795, "structure_is_from": "the Materials Project"}, {"formula": "KMnBr3", "space_group": "Pnma", "share_of_atoms": 0.37, "formation_energy_eV_per_atom": -1.572, "structure_is_from": "the Materials Project"}, {"formula": "LiBr", "space_group": "Fm-3m", "share_of_atoms": 0.222, "formation_energy_eV_per_atom": -1.736, "structure_is_from": "the Materials Project"}], "energy_above_that_mixture_meV_per_atom": 36}, "notes_on_the_results": {"notes": ["Through its 5 Br, Li shares edges with 2 Li, and corners with 2 Mn. Through its 4 Br, Mn shares corners with 2 Li and 2 Mn (Mn–Br–Mn 111°). That count leaves out K.", "Occupations of the d shells' natural orbitals, out of 1 for each spin, with U = 1.7 eV on Mn: Mn, majority 1.00 × 4, 0.99 and minority 0.09, 0.07 × 2, 0.03 × 2."]}, "run_times": {"relaxation_and_ground_state": ["The learned potential PET-OMat, first guess at the structure, which DFT may not use (18 atoms): 10 s on 4 vCPUs (Intel Xeon).", "r²SCAN+U+rVV10 single point, 5 runs (18 atoms, spin-polarised): from 26 s to 31 s (both of those: 24 k-points, light settings) on 4 vCPUs (Intel Xeon), summing to 2.4 min.", "r²SCAN+U+rVV10 single point, 10 runs (spin-polarised): from 7 s (36 atoms, 12 k-points, light settings) to 48 s (36 atoms, 40 k-points) on 16 vCPUs, summing to 3.2 min.", "r²SCAN+U+rVV10 relaxation (18 atoms, 20 k-points, spin-polarised, 7 steps): 31 s on 16 vCPUs (Intel Xeon).", "r²SCAN+U+rVV10 single point with band energies, 2 runs (36 atoms, 40 k-points, spin-polarised): 67 s (bands at 5 k-points) and 3.1 min (bands at 55 k-points) on 16 vCPUs (Intel Xeon).", "Together these used 2.3 vCPU-hours."]}}